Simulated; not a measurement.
{"formula": "MgS", "space_group": "R3m", "property": "relaxed structure and formation energy", "method": {"name": "r²SCAN", "program": "dft", "known_error": "On compounds other than oxides and halides in our tests, it missed measured formation enthalpies by 0.06 eV per atom and volumes by 1.6% on average. Its competing phases and elements may have used any of our builds. Put on one zero, their energies agreed within 0.13 meV per atom in nine of ten, but about one magnetic run in fifty ended in another state."}, "notes": ["A learned potential took the relaxation's first steps, and DFT finished it. No distortion of lower symmetry was looked for, except any that an order of spins or orbitals brings, so the crystal may be unstable against one.", "The hull is built from a list of measured and predicted phases of these elements, in the same method. Most of those were relaxed by a learned potential and then loosely by DFT, which in a few left the potential's cell as it was.", "A label such as Mg1 counts that element's sites, in the structure's order.", "The formation energy is relative to hcp Mg and orthorhombic S₈.", "The gap in r²SCAN is typically 20 to 30% too narrow, by our tests."], "values": {"formation_energy_eV_per_atom": -1.648, "energy_above_hull_meV_per_atom": 29, "cohesive_energy_eV_per_atom": 3.98, "band_gap_eV": 4.14, "gap_is_direct": true, "least_direct_gap_eV": 4.14, "density_g_per_cm3": 2.06, "volume_Å3_per_atom": 22.69, "magnetic_order": "none", "dimensions_of_bonding": 3, "is_polar": true, "nearest_neighbours_Å": {"Mg–S": 2.45}, "neighbours": {"Mg1, Mg2, Mg3, Mg4, Mg5 and Mg6": "4 S at 2.45 to 2.46 Å [MgS₄ tetrahedron]", "S1, S2, S3, S4, S5 and S6": "4 Mg at 2.45 to 2.46 Å"}, "shortest_distances_of_other_pairs_Å": {"Mg–Mg": 3.99}, "lowest_mixture_of_other_formulas": [{"formula": "MgS2", "space_group": "Pa-3", "share_of_atoms": 0.75, "formation_energy_eV_per_atom": -1.113, "structure_is_by_analogy": true}, {"formula": "Mg", "share_of_atoms": 0.25}], "energy_above_that_mixture_meV_per_atom": -813}, "measured": ["Measured on MgS (Fm-3m): cohesive energy 4 eV per atom (from formation heats).", "Measured on MgS (Fm-3m): cohesive energy 185 kcal/mol (298 K).", "Measured on MgS (Fm-3m): cohesive energy 185 kcal/mol (six-coordinate structure).", "Measured on MgS (cubic, Fm-3m): density 2.68 g/cm³ (298 K).", "Measured on MgS (Fm-3m): density 2.66 g/cm³ (calculated from X-ray cell).", "Measured on MgS (cubic, Fm-3m): density 2.68 g/cm³ (theoretical density).", "Measured on MgS (rock salt, Fm-3m): formation enthalpy -346 kJ/mol.", "Measured on MgS (Fm-3m): formation enthalpy -346 kJ/mol (298.15 K).", "Measured on MgS (Fm-3m): volume 17.61 Å³/atom (diffraction)."], "structure": {"cell": {"a": 4.011, "c": 58.633}, "sites": [["Mg", "3a", 0, 0, 0], ["Mg", "3a", 0, 0, 0.111], ["Mg", "3a", 0, 0, 0.222], ["Mg", "3a", 0, 0, 0.389], ["Mg", "3a", 0, 0, 0.611], ["Mg", "3a", 0, 0, 0.8334], ["S", "3a", 0, 0, 0.0419], ["S", "3a", 0, 0, 0.1529], ["S", "3a", 0, 0, 0.2639], ["S", "3a", 0, 0, 0.4308], ["S", "3a", 0, 0, 0.6529], ["S", "3a", 0, 0, 0.8751]], "relaxed_in": "r²SCAN", "before_relaxation": {"source": "a calculated one from the Alexandria database", "space_group": "R3m", "cell": {"a": 4.038, "c": 58.898}, "sites": [["Mg", "3a", 0, 0, 0], ["Mg", "3a", 0, 0, 0.111], ["Mg", "3a", 0, 0, 0.222], ["Mg", "3a", 0, 0, 0.389], ["Mg", "3a", 0, 0, 0.6111], ["Mg", "3a", 0, 0, 0.8334], ["S", "3a", 0, 0, 0.0419], ["S", "3a", 0, 0, 0.153], ["S", "3a", 0, 0, 0.264], ["S", "3a", 0, 0, 0.4308], ["S", "3a", 0, 0, 0.653], ["S", "3a", 0, 0, 0.8752]]}}, "notes_on_the_results": {"notes": ["Through its 4 S, each Mg shares corners with 12 Mg (Mg–S–Mg 109 to 110°).", "The crystal lies 29 meV per atom above another structure of this formula, a measured one (COD 9008672) in space group Fm-3m. That structure has a formation energy of −1.677 eV per atom and 17.7 Å³ per atom, and is listed with 2 atoms in its primitive cell. On its own mesh of k-points, that structure's gap is 3.5 eV in r²SCAN.", "No moments survive from a start with parallel spins.", "The band gap is direct, at Γ."]}, "run_times": {"relaxation_and_ground_state": ["The learned potential PET-MAD, first guess at the structure, which DFT may not use (12 atoms): 9 s on 4 vCPUs (AMD EPYC).", "r²SCAN single point, 2 runs (12 atoms): 16 s (196 k-points) and 17 s (49 k-points, spin-polarised) on 4 vCPUs (AMD EPYC).", "r²SCAN relaxation (12 atoms, 49 k-points, 4 steps): 12 s on 4 vCPUs (AMD EPYC).", "r²SCAN single point with band energies, 2 runs (12 atoms, 49 k-points): 8 s (bands at 3 k-points) and 13 s (bands at 28 k-points) on 4 vCPUs (AMD EPYC).", "Together these used 5.0 vCPU-minutes."]}}